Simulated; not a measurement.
{"formula": "AgAuBr2F3", "space_group": "P-1", "property": "band gap", "method": {"name": "HSE06, without phonons or spin–orbit coupling, but for the values that name the coupling", "program": "dft", "known_error": "We have no test on such magnets, and in our tests on 44 magnetic insulators of 3d metals HSE06 missed the measured gap by 0.7 eV on average."}, "notes": ["Whether the gap is direct is judged in the zone of the magnetic cell, which is twice as large as the crystal's primitive cell and folds its bands.", "That is with the moments along c, and is only an estimate, since a magnet's band edges may be other states in the two methods.", "The remaining notes are on the crystal's structure and ground state.", "r²SCAN can choose the wrong magnetic order, or give one to a crystal that really has none."], "structure": {"cell": {"a": 4.19, "b": 6.341, "c": 5.897, "alpha": 87.77, "beta": 75.61, "gamma": 84.41}, "sites": [["Ag", "1a", 0, 0, 0], ["Au", "1g", 0, 0.5, 0.5], ["Br", "2i", 0.2693, 0.7862, 0.6204], ["F", "1d", 0.5, 0, 0], ["F", "2i", -0.0246, 0.6617, 0.2172]], "relaxed_in": "r²SCAN", "starting_structure": "a calculated one, made by putting other elements into a structure from the Materials Project or the Crystallography Open Database and relaxing it with the learned potential PET-OMat"}, "values": {"band_gap_eV": 1.49, "gap_type": "indirect", "least_direct_gap_eV": 1.55, "band_gap_with_spin_orbit_eV": 1.45, "sizes_of_the_largest_moments_within_atomic_spheres_μB": {"Ag": 0.42}}, "ground_state": {"method": "r²SCAN", "program": "dft", "energy_above_hull_meV_per_atom": 50, "band_gap_eV": 0.28, "band_gap_with_spin_orbit_eV": 0.24, "magnetic_order": "antiferromagnetic"}, "notes_on_the_results": {"notes": ["The gap with spin–orbit coupling is HSE06's, less the 0.04 eV that the coupling takes from the gap in r²SCAN on this structure.", "The coupling changes the ground state's gap by at most a third, and on average narrows its direct gaps by under a third of the least one, so the bands are taken not to be inverted by it."]}, "run_times": {"this_property": ["HSE06 single point with band energies, 3 runs (14 atoms, 30 k-points, spin-polarised): from 43 s (bands at 15 k-points) to 87 s (bands at 14 k-points) on 16 vCPUs, summing to 3.5 min."]}}